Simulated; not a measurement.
{"formula": "SiO2", "space_group": "C222_1", "property": "band gap", "method": {"name": "HSE06, without phonons or spin–orbit coupling, but for the values that name the coupling", "program": "dft"}, "notes": ["Coordinates of k are in the reciprocal axes of the conventional cell.", "The remaining notes are on the crystal's structure and ground state.", "A crystal with this formula and space group has been made, but this one began from another, predicted structure, and needn't have the same arrangement of atoms."], "caution": "The crystal's structure or ground state is in some doubt; see the notes after the results.", "values": {"band_gap_eV": 7.48, "gap_type": "direct", "valence_top_at": "Γ", "conduction_bottom_at": "Γ", "least_direct_gap_eV": 7.48, "band_gap_with_spin_orbit_eV": 7.48}, "measured": ["Measured on SiO2 (quartz, P3121): band gap 9.0 eV (approximate).", "Measured on SiO2 (amorphous, fused silica): band gap 9.0 eV (298 K).", "Measured on SiO2 (phase not stated): band gap 9.0 eV (300 K).", "Measured on SiO2 (P42/mnm): optical gap 8.75 eV (single crystal, 290 K, optical absorption threshold)."], "structure": {"cell": {"a": 4.934, "b": 8.811, "c": 8.219}, "sites": [["Si", "8c", 0.0892, 0.1639, 0.0629], ["O", "4a", 0.1905, 0, 0], ["O", "4b", 0, 0.1541, 0.25], ["O", "8c", 0.1635, 0.2174, 0.5478]], "relaxed_in": "r²SCAN", "starting_structure": "a calculated one from the Alexandria database"}, "ground_state": {"method": "r²SCAN", "program": "dft", "energy_above_hull_meV_per_atom": 9, "band_gap_eV": 6.32, "magnetic_order": "none"}, "notes_on_the_results": {"notes": ["The valence bands are as high at the zone-boundary point k = (0, 1, 0), to within 0.01 eV.", "Spin–orbit coupling doesn't change the gap in r²SCAN on this structure, and so is taken not to change HSE06's.", "The remaining notes are on the crystal's structure and ground state.", "The crystal lies 9 meV per atom above another structure of this formula, a measured one (COD 9005017) in space group P3_221."], "on_the_method": {"known_error": "In our tests on 19 crystals other than halides to which it gave over 6 eV, HSE06 missed the measured gap, mostly an edge of absorption, by 0.65 eV on average, and was usually too narrow."}}, "run_times": {"this_property": ["HSE06 single point (12 atoms, 32 k-points): 9 s on 16 vCPUs (Intel Xeon).", "r²SCAN+SOC single point with band energies (12 atoms, 48 k-points, with a search for the band edges over many further k-points): 29 s on 16 vCPUs (Intel Xeon).", "Together these used 10 vCPU-minutes.", "Of these, the runs added for a study of the band edges with spin–orbit coupling (methods run: r²SCAN+SOC) used 7.7 vCPU-minutes.", "A calculation may also rest on runs that weren't added for it."]}}